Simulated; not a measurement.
{"material": "amorphous Ta₂O₅", "defect": "Pd in place of Ta", "method": "These results are calculated by density functional theory, in the hybrid HSE06 unless a key names another functional. The film is modelled by 6 periodic cells, with no surface, which were chosen from 8 for a low energy and a wide gap. First the learned potential PET-MAD-S 1.6 quenched them from the melt at about 70 K/ps, with springs to keep hot anions from pairing. r²SCAN then aged each by keeping whichever of over 100 local disturbances lowered it, and r²SCAN+rVV10 relaxed it to zero stress. Plain r²SCAN then relaxed its atoms once more. Each site is a random Ta atom of a cell. The film only relaxes about the defect, and isn't melted or annealed with it, so an impurity that was there during growth may be bonded otherwise. Our plane-wave PAW DFT code relaxed each charge at fixed volume and spin, first in r²SCAN (500 eV) from distorted starts and from the neighbouring charges' structures, and then in HSE06 (450 eV) from the best of those, at Γ. Spin–orbit coupling and zero-point motion are left out. Charged cells have Kumagai and Oba's correction, and vertical levels that of Gake et al., both in our own code, with the film's dielectric constants from perturbation theory in r²SCAN, at Γ in one to three of its cells.", "known_error": "In our tests, mostly on vacancies, H and main-group guests in oxides and nitrides, a site's thermodynamic level in HSE06 moved by 0.05 eV in VASP at the same structures (root mean square), by 0.2 in a cell four times as large, and by 0.2 with 60% more starts, which moved a mean of six sites by 0.1. Most hardly moved, and a few by 1 eV or more. Those starts moved HSE06's vertical levels by 0.4 eV, and formation energies in both HSE06 and r²SCAN by 0.2, apart from two sites in Si₃N₄. Where we compared them, HSE06's gaps of such cells lay from about 1.5 eV under measured ones (SiO₂ and AlN) to about 1 over (Nb₂O₅), so whether a level near an edge is in a real film's gap isn't settled.", "check_against_measurements": "In HSE06, eleven vertical levels in amorphous oxides were 0.9 eV from measured absorption, photoemission and detrapping energies (root mean square), which misses our bar of 0.6, though an absorption also has the attraction that these leave out. The error in a change was 1.2 eV, against 2.1 for predicting none. HSE06's thermodynamic levels in two silicate glasses failed against redox potentials in melts: under 80% of pairs were in order, and changes were worse than predicting none. A melt compensates each charge and these cells don't, and the errors follow the defect's charge, by about 1 eV for each unit.", "definitions": "A level is the Fermi level at which two relaxed charges are equal in energy, whatever barrier lies between them. A vertical level keeps the atoms of its first charge, and has no attraction between electron and hole. Each method's edges are its own highest filled and lowest empty levels of the same cell with nothing added. They can be tail states, and they and the film's own traps can lie on the miscoordinated atoms that a fast quench leaves. U is the level at which a charge gains an electron less that at which it loses one. It is given only at sites where every carrier is on or beside the defect, and the spin on the Pd changes in both steps with no bond between anions made or broken, so its mean needn't be the difference of the mean levels. A carrier counts as spread if under about half of it lies in a sphere of 15 atoms' volume. So small a cell can't hold a shallow, hydrogen-like state. A state with no unpaired electron is spin-restricted. Each method has its own state of each charge, which is the lowest that it found, except that one with a spread carrier has to be 0.7 eV lower to count, and one with a carrier trapped elsewhere 0.5 eV. Charges that weren't tried can be lower, as the film itself can trap further carriers. A bond is any contact within 0.45 Å of the covalent radii's sum that no third atom bridges at over 80°. Formation energies have the Fermi level at the method's own valence edge, and exchange atoms with fcc Pd and bcc Ta. They leave out what the glass itself gained, where undoing the defect shows a gain. If the Pd held all the change, its formal valence would be the charge plus 5. An atom's spin or share is that in its Voronoi cell.", "charges_tried": ["0", "−1", "−2", "−3", "−4"], "charges_left_out_as_too_large_for_the_cell": ["−5"], "site": "4 of 6", "place_angstrom": [10.14, 10.75, 6.67], "bonds_of_the_Ta_that_was_there_in_r2scan": "O at 1.82, O at 1.86, O at 1.89, O at 2.02, O at 2.09 Å", "the_host_cells_atoms_by_number_of_bonds_in_r2scan": {"O": {"2": 60, "3": 15}, "Ta": {"4": 1, "5": 14, "6": 14, "7": 1}}, "structure_before_relaxing_made_from_the_r2scan_host": {"lattice_angstrom": [[11.385, -0.149, 0.019], [-0.15, 11.592, -0.033], [0.018, -0.032, 11.585]], "positions_angstrom": {"O1": [10.08, 2.67, 7.03], "O2": [6.6, 0.81, 3.03], "O3": [1.36, 6.99, 7.25], "O4": [3.78, 0.42, 7.86], "O5": [0.48, 7.33, 9.8], "O6": [8.26, 4.22, 11.68], "O7": [0.49, 2.14, 9.58], "O8": [6.89, 9.37, 9.47], "O9": [7.6, 3.61, 7.08], "O10": [2.51, 10.36, 0.51], "O11": [4.69, 9.65, 7.81], "O12": [7.02, 8.35, 1.96], "O13": [11.04, 9.82, 5.12], "O14": [7.84, -1.3, 3.63], "O15": [6.18, 9.3, 5.57], "O16": [6.3, 3.47, 1.63], "O17": [4.39, 12.11, 4.33], "O18": [3.3, 6.65, 11.03], "O19": [7.62, 5.57, 5.23], "O20": [2.9, 8.93, 9.8], "O21": [3.16, 3.26, 3.51], "O22": [10.96, 4.2, 2.57], "O23": [5.86, 11.61, 6.14], "O24": [5.0, 9.76, 3.15], "O25": [5.49, 5.91, 6.39], "O26": [0.71, 3.21, 4.6], "O27": [2.99, 5.38, 8.45], "O28": [10.39, 6.23, 0.28], "O29": [1.05, 8.03, 0.74], "O30": [7.23, 1.32, 10.94], "O31": [9.91, 0.61, 10.91], "O32": [1.83, 5.92, 3.08], "O33": [3.13, 7.97, 2.15], "O34": [2.7, 1.44, 5.53], "O35": [10.83, 11.57, 8.2], "O36": [8.93, 3.02, 9.53], "O37": [5.44, 6.15, 1.56], "O38": [9.92, 4.56, 5.12], "O39": [10.57, 9.06, 7.38], "O40": [4.81, 8.71, 12.05], "O41": [4.74, -0.13, -0.85], "O42": [8.76, 2.34, 4.22], "O43": [1.4, 4.73, 10.34], "O44": [5.26, 4.44, 10.68], "O45": [5.44, 7.28, 4.06], "O46": [7.19, 8.03, 7.38], "O47": [10.53, 6.99, 5.65], "O48": [8.61, 5.39, 2.57], "O49": [8.7, 2.24, 1.59], "O50": [7.46, 10.57, 0.38], "O51": [10.63, 3.26, 0.09], "O52": [1.69, 3.47, 1.33], "O53": [5.51, 6.9, 9.08], "O54": [4.97, 2.94, 6.67], "O55": [10.93, 4.89, 8.23], "O56": [8.29, 5.77, 8.56], "O57": [1.56, 8.15, 4.63], "O58": [6.59, 11.63, 8.61], "O59": [1.82, 9.71, 7.11], "O60": [1.99, 11.42, 9.68], "O61": [3.05, 2.33, 10.8], "O62": [9.18, 7.98, 10.01], "O63": [1.12, 0.97, 0.16], "O64": [9.67, 8.7, 1.1], "O65": [7.14, 6.5, 11.04], "O66": [0.72, 9.73, 2.76], "O67": [3.63, 1.03, 1.75], "O68": [6.24, 3.42, 4.28], "O69": [1.26, 0.86, 3.19], "O70": [10.63, 0.6, 5.22], "O71": [8.32, 10.63, 6.8], "O72": [10.82, 6.96, 3.08], "O73": [11.19, 9.85, 10.6], "O74": [8.25, 7.74, 4.51], "O75": [9.77, 11.05, 2.4], "Ta76": [4.39, 1.2, 6.33], "Ta77": [9.17, 4.08, 8.09], "Ta78": [6.02, 10.81, 4.24], "Ta79": [3.07, 0.58, 0.01], "Ta80": [1.41, 4.15, 3.03], "Ta81": [7.3, 2.46, 2.95], "Ta82": [11.18, 10.98, 3.55], "Ta83": [1.27, 3.03, 11.06], "Ta84": [6.26, 4.25, 5.96], "Ta85": [4.24, 5.78, 9.75], "Ta86": [8.92, 2.14, 11.29], "Ta87": [6.42, 4.98, 0.48], "Ta88": [9.8, 4.78, 1.17], "Ta89": [3.02, 1.44, 3.56], "Ta90": [6.43, 11.18, 10.41], "Ta91": [1.08, 5.91, 8.8], "Ta92": [5.16, 7.96, 2.25], "Ta93": [10.33, 2.7, 5.2], "Ta94": [8.29, 9.75, 1.81], "Ta95": [1.19, 7.81, 2.8], "Ta96": [0.49, 8.29, 6.22], "Ta97": [10.72, 8.1, 11.14], "Ta98": [2.96, 10.22, 8.42], "Ta99": [6.54, 9.98, 7.49], "Ta100": [7.51, 7.32, 9.38], "Ta101": [2.94, 8.55, 11.71], "Ta102": [0.22, 0.26, 10.04], "Ta103": [6.63, 7.31, 5.51], "Ta104": [9.4, 6.22, 4.26], "Pd105": [10.14, 10.75, 6.67]}}, "gap_in_hse06_ev": 5.05, "gap_in_r2scan_ev": 3.94, "levels": [{"charges": "0/−1", "above_valence_edge_in_hse06_ev": 2.21, "below_conduction_edge_in_hse06_ev": 2.84, "above_valence_edge_in_r2scan_ev": 1.15, "notes_on_hse06": ["Here the spin changes on the atoms beside the Pd, and hardly on the Pd itself."]}, {"charges": "−1/−2", "above_valence_edge_in_hse06_ev": 1.69, "below_conduction_edge_in_hse06_ev": 3.36, "above_valence_edge_in_r2scan_ev": 1.01}, {"charges": "−2/−3", "above_valence_edge_in_hse06_ev": 2.35, "below_conduction_edge_in_hse06_ev": 2.7, "above_valence_edge_in_r2scan_ev": 1.61}, {"charges": "−3/−4", "above_valence_edge_in_hse06_ev": 4.13, "below_conduction_edge_in_hse06_ev": 0.92, "above_valence_edge_in_r2scan_ev": 3.41}, {"charges": "0/−2", "above_valence_edge_in_hse06_ev": 1.95, "below_conduction_edge_in_hse06_ev": 3.1, "above_valence_edge_in_r2scan_ev": 1.08}], "vertical_levels": [{"from_charge": "0", "to_charge": "−1", "above_valence_edge_in_hse06_ev": 3.74, "below_conduction_edge_in_hse06_ev": 1.31}, {"from_charge": "−1", "to_charge": "0", "above_valence_edge_in_hse06_ev": 0.84, "below_conduction_edge_in_hse06_ev": 4.21}, {"from_charge": "−1", "to_charge": "−2", "above_valence_edge_in_hse06_ev": 4.15, "below_conduction_edge_in_hse06_ev": 0.9}, {"from_charge": "−2", "to_charge": "−1", "above_valence_edge_in_hse06_ev": 0.57, "below_conduction_edge_in_hse06_ev": 4.49}, {"from_charge": "−2", "to_charge": "−3", "above_valence_edge_in_hse06_ev": 3.5, "below_conduction_edge_in_hse06_ev": 1.55}, {"from_charge": "−3", "to_charge": "−2", "above_valence_edge_in_hse06_ev": 1.27, "below_conduction_edge_in_hse06_ev": 3.78}, {"from_charge": "−4", "to_charge": "−3", "above_valence_edge_in_hse06_ev": 2.49, "below_conduction_edge_in_hse06_ev": 2.56}], "u_by_charge_in_hse06_ev": {"−3": 1.77}, "states_in_hse06": [{"charge": "0", "unpaired_electrons": 1, "carriers": "on or beside the defect", "lowest_of_the_charges_tried_at_fermi_levels": "below 1.95 eV", "formation_energy_in_r2scan_ev": 11.63, "bonds_of_the_added_Pd": "O at 1.92, O at 2.03, O at 2.20, O at 2.32 Å", "new_bonds_between_anions": ["O35–O39 at 1.30 Å"], "atoms_with_most_spin": [{"atom": "O35", "spin": 0.53, "from_the_added_atom_angstrom": 2.9, "bonds": "O at 1.30, Ta at 2.14 Å"}, {"atom": "O39", "spin": 0.48, "from_the_added_atom_angstrom": 2.2, "bonds": "O at 1.30, Ta at 2.19, Pd at 2.20 Å"}], "other_minima": [{"uncorrected_energy_over_this_in_hse06_ev": 1.23, "unpaired_electrons": 3}, {"uncorrected_energy_over_this_in_hse06_ev": 1.25, "unpaired_electrons": 1}, {"uncorrected_energy_over_this_in_hse06_ev": 1.26, "unpaired_electrons": 1}], "unpaired_electrons_tried_in_either_method": [1, 3, 5], "starts": {"HSE06": 7, "r²SCAN": 38}, "largest_force_ev_per_angstrom": 0.039, "relaxed_positions_of_atoms_that_moved_over_0.15_angstrom": {"O1": [10.03, 2.64, 6.8], "O2": [6.08, 1.05, 3.45], "O3": [0.9, 7.05, 7.08], "O4": [3.45, 0.56, 7.61], "O6": [8.38, 4.18, 11.92], "O7": [0.47, 2.11, 9.74], "O11": [4.72, 9.91, 7.91], "O13": [11.18, 9.92, 5.49], "O14": [7.52, -1.06, 3.37], "O17": [3.9, 11.6, 4.58], "O21": [2.62, 3.0, 2.7], "O22": [10.69, 3.57, 2.93], "O24": [4.84, 9.63, 3.13], "O26": [0.82, 3.31, 4.77], "O27": [2.97, 5.72, 8.32], "O28": [10.32, 6.13, 0.04], "O31": [9.9, 0.64, 11.19], "O32": [1.88, 5.86, 3.56], "O33": [3.04, 7.77, 2.13], "O34": [3.33, 2.25, 5.09], "O35": [11.32, 11.25, 8.25], "O38": [10.07, 4.83, 5.25], "O39": [10.14, 11.67, 8.58], "O42": [8.46, 2.74, 4.24], "O43": [1.47, 4.61, 10.08], "O44": [5.32, 4.55, 10.59], "O47": [11.1, 7.34, 4.67], "O49": [8.33, 1.9, 1.67], "O51": [10.55, 3.14, 0.18], "O52": [0.92, 4.47, 1.18], "O54": [5.23, 2.91, 6.8], "O57": [2.18, 8.26, 4.61], "O59": [1.9, 9.59, 7.21], "O60": [2.07, 11.53, 9.82], "O61": [2.95, 2.43, 11.24], "O62": [9.27, 8.01, 9.86], "O63": [1.1, 0.94, 0.34], "O64": [9.55, 8.58, 1.03], "O65": [7.29, 6.48, 10.97], "O66": [0.53, 9.42, 3.01], "O67": [3.81, 0.82, 1.79], "O68": [5.97, 3.7, 4.2], "O69": [1.37, 0.48, 3.47], "O70": [10.42, 0.89, 4.77], "O72": [10.95, 6.23, 2.59], "O74": [8.4, 7.77, 4.53], "O75": [9.72, 10.68, 2.62], "Ta78": [5.77, 10.77, 4.25], "Ta80": [1.26, 4.2, 3.11], "Ta81": [7.04, 2.54, 3.0], "Ta82": [11.07, 10.83, 3.85], "Ta83": [1.18, 3.16, 11.14], "Ta86": [8.82, 2.14, 11.46], "Ta88": [10.12, 4.8, 1.28], "Ta89": [3.03, 1.27, 3.46], "Ta91": [1.05, 5.99, 8.66], "Ta93": [10.32, 2.86, 4.86], "Ta95": [1.16, 7.64, 2.88], "Ta96": [0.91, 8.49, 5.86], "Ta99": [6.71, 10.02, 7.41], "Ta102": [0.21, 0.25, 10.35], "Ta104": [9.49, 6.21, 4.14], "Pd105": [9.12, 12.35, 6.75]}}, {"charge": "−1", "unpaired_electrons": 0, "carriers": "on or beside the defect", "formation_energy_in_r2scan_ev": 12.78, "correction_included_in_hse06_ev": 0.15, "bonds_of_the_added_Pd": "O at 1.92, O at 2.06, O at 2.07, O at 2.45 Å", "new_bonds_between_anions": ["O35–O39 at 1.44 Å"], "other_minima": [{"uncorrected_energy_over_this_in_hse06_ev": 0.21, "unpaired_electrons": 2}, {"uncorrected_energy_over_this_in_hse06_ev": 0.44, "unpaired_electrons": 2, "carriers": "some trapped elsewhere in the film"}, {"uncorrected_energy_over_this_in_hse06_ev": 0.45, "unpaired_electrons": 0}, {"uncorrected_energy_over_this_in_hse06_ev": 0.91, "unpaired_electrons": 0}, {"uncorrected_energy_over_this_in_hse06_ev": 1.0, "unpaired_electrons": 4}], "unpaired_electrons_tried_in_either_method": [0, 2, 4], "starts": {"HSE06": 8, "r²SCAN": 38}, "largest_force_ev_per_angstrom": 0.015, "relaxed_positions_of_atoms_that_moved_over_0.15_angstrom": {"O1": [10.07, 2.63, 6.82], "O2": [6.09, 1.04, 3.43], "O3": [0.9, 7.04, 7.09], "O4": [3.46, 0.55, 7.58], "O6": [8.38, 4.18, 11.91], "O9": [7.72, 3.64, 6.99], "O11": [4.72, 9.88, 7.89], "O13": [11.2, 9.9, 5.46], "O14": [7.54, -1.07, 3.38], "O17": [3.92, 11.58, 4.57], "O21": [2.61, 2.97, 2.69], "O22": [10.7, 3.55, 2.94], "O24": [4.85, 9.63, 3.13], "O26": [0.84, 3.32, 4.78], "O27": [2.97, 5.71, 8.33], "O28": [10.33, 6.13, 0.04], "O31": [9.87, 0.64, 11.1], "O32": [1.91, 5.84, 3.54], "O33": [3.05, 7.76, 2.13], "O34": [3.38, 2.24, 5.05], "O35": [11.38, 11.12, 8.24], "O38": [10.06, 4.82, 5.26], "O39": [10.04, 11.52, 8.59], "O42": [8.48, 2.71, 4.25], "O43": [1.45, 4.6, 10.08], "O44": [5.34, 4.54, 10.6], "O47": [11.11, 7.33, 4.66], "O49": [8.34, 1.88, 1.66], "O51": [10.54, 3.13, 0.17], "O52": [0.92, 4.44, 1.17], "O54": [5.23, 2.9, 6.8], "O57": [2.18, 8.23, 4.61], "O59": [1.94, 9.56, 7.17], "O60": [2.06, 11.52, 9.77], "O61": [2.99, 2.46, 11.19], "O62": [9.28, 8.01, 9.86], "O64": [9.54, 8.55, 1.04], "O65": [7.29, 6.48, 10.97], "O66": [0.55, 9.4, 2.98], "O67": [3.81, 0.82, 1.74], "O68": [5.99, 3.68, 4.2], "O69": [1.42, 0.44, 3.44], "O70": [10.48, 0.9, 4.7], "O72": [10.97, 6.2, 2.59], "O73": [11.23, 9.83, 10.78], "O74": [8.41, 7.76, 4.53], "O75": [9.74, 10.67, 2.6], "Ta78": [5.79, 10.76, 4.24], "Ta80": [1.26, 4.18, 3.1], "Ta81": [7.07, 2.52, 2.99], "Ta82": [11.09, 10.83, 3.83], "Ta86": [8.82, 2.11, 11.43], "Ta88": [10.13, 4.8, 1.25], "Ta89": [3.07, 1.24, 3.42], "Ta93": [10.34, 2.84, 4.87], "Ta95": [1.17, 7.62, 2.87], "Ta96": [0.91, 8.47, 5.86], "Ta99": [6.71, 10.01, 7.43], "Ta104": [9.5, 6.19, 4.13], "Pd105": [9.23, 12.29, 6.85]}}, {"charge": "−2", "unpaired_electrons": 1, "carriers": "on or beside the defect", "lowest_of_the_charges_tried_at_fermi_levels": "above 1.95 eV and below 2.35 eV", "formation_energy_in_r2scan_ev": 13.8, "correction_included_in_hse06_ev": 0.34, "bonds_of_the_added_Pd": "O at 1.81, O at 1.98, O at 2.01, O at 2.04 Å", "atoms_with_most_spin": [{"atom": "O39", "spin": 0.56, "from_the_added_atom_angstrom": 1.8, "bonds": "Pd at 1.81, Ta at 2.12 Å"}, {"atom": "Pd105", "spin": 0.4}], "other_minima": [{"uncorrected_energy_over_this_in_hse06_ev": 0.83, "unpaired_electrons": 3}, {"uncorrected_energy_over_this_in_hse06_ev": 1.26, "unpaired_electrons": 1}], "unpaired_electrons_tried_in_either_method": [1, 3], "starts": {"HSE06": 4, "r²SCAN": 28}, "largest_force_ev_per_angstrom": 0.021, "relaxed_positions_of_atoms_that_moved_over_0.15_angstrom": {"O1": [10.0, 2.6, 6.83], "O2": [6.16, 0.95, 3.37], "O3": [0.8, 7.05, 7.12], "O4": [3.21, 0.52, 7.38], "O6": [8.43, 4.19, 12.05], "O11": [4.47, 9.95, 7.89], "O13": [10.96, 9.9, 5.65], "O14": [7.66, -1.14, 3.48], "O15": [5.95, 9.31, 5.59], "O17": [3.94, 11.52, 4.54], "O19": [7.44, 5.59, 5.27], "O20": [2.69, 9.06, 9.78], "O21": [2.22, 2.72, 2.69], "O22": [10.65, 3.54, 2.95], "O24": [4.97, 9.71, 2.98], "O25": [5.31, 5.86, 6.38], "O26": [0.77, 3.65, 4.88], "O27": [2.94, 5.73, 8.33], "O30": [7.28, 1.3, 10.77], "O31": [10.02, 0.65, 11.22], "O32": [2.39, 5.67, 3.14], "O33": [3.18, 7.87, 2.04], "O34": [3.4, 2.21, 4.93], "O35": [11.96, 10.88, 8.29], "O37": [5.62, 6.16, 1.46], "O38": [9.77, 4.69, 5.41], "O39": [9.69, 11.4, 8.97], "O41": [4.83, -0.03, -0.75], "O42": [8.55, 2.56, 4.23], "O43": [1.48, 4.55, 10.03], "O46": [6.97, 7.96, 7.37], "O47": [10.56, 7.24, 5.09], "O48": [8.89, 5.56, 2.66], "O49": [8.35, 1.84, 1.63], "O52": [0.92, 4.37, 1.11], "O54": [5.01, 2.86, 6.9], "O56": [8.36, 5.8, 8.42], "O57": [2.06, 7.54, 4.67], "O58": [6.44, 11.67, 8.54], "O59": [1.95, 9.39, 6.81], "O60": [2.22, 11.6, 9.81], "O61": [3.03, 2.52, 11.2], "O65": [7.33, 6.38, 10.92], "O66": [0.59, 9.07, 3.54], "O67": [3.92, 0.91, 1.75], "O68": [6.04, 3.51, 4.33], "O69": [1.55, 0.05, 3.37], "O70": [10.8, 0.92, 4.65], "O71": [8.27, 10.36, 6.9], "O72": [11.4, 5.98, 2.73], "O73": [11.29, 9.82, 10.81], "O74": [8.04, 7.76, 4.62], "O75": [9.9, 10.64, 2.62], "Ta77": [9.21, 3.93, 8.01], "Ta78": [5.84, 10.75, 4.23], "Ta80": [1.21, 4.24, 3.1], "Ta81": [7.12, 2.45, 3.0], "Ta82": [11.13, 10.79, 3.94], "Ta84": [6.11, 4.2, 6.04], "Ta87": [6.55, 4.96, 0.41], "Ta88": [10.2, 4.77, 1.33], "Ta89": [3.05, 1.14, 3.37], "Ta91": [1.02, 5.97, 8.67], "Ta93": [10.34, 2.82, 4.96], "Ta95": [1.46, 7.42, 2.79], "Ta96": [0.75, 8.32, 5.71], "Ta98": [2.71, 10.31, 8.27], "Ta100": [7.58, 7.26, 9.26], "Ta103": [6.41, 7.31, 5.51], "Ta104": [9.15, 6.17, 4.42], "Pd105": [10.2, 10.62, 7.41]}}, {"charge": "−3", "unpaired_electrons": 0, "carriers": "on or beside the defect", "lowest_of_the_charges_tried_at_fermi_levels": "above 2.35 eV and below 4.13 eV", "formation_energy_in_r2scan_ev": 15.41, "correction_included_in_hse06_ev": 0.73, "bonds_of_the_added_Pd": "O at 1.92, O at 1.99, O at 2.02, O at 2.06 Å", "other_minima": [{"uncorrected_energy_over_this_in_hse06_ev": 0.73, "unpaired_electrons": 2}], "unpaired_electrons_tried_in_either_method": [0, 2], "starts": {"HSE06": 3, "r²SCAN": 25}, "largest_force_ev_per_angstrom": 0.051, "relaxed_positions_of_atoms_that_moved_over_0.15_angstrom": {"O1": [9.99, 2.6, 6.83], "O2": [6.14, 0.96, 3.39], "O3": [0.8, 7.05, 7.13], "O4": [3.18, 0.51, 7.35], "O6": [8.43, 4.21, 12.07], "O11": [4.47, 9.96, 7.89], "O13": [10.98, 9.88, 5.61], "O14": [7.66, -1.12, 3.48], "O15": [5.95, 9.31, 5.59], "O17": [3.93, 11.5, 4.55], "O19": [7.44, 5.6, 5.29], "O20": [2.69, 9.05, 9.78], "O21": [2.22, 2.71, 2.7], "O22": [10.64, 3.53, 2.97], "O23": [5.88, 11.74, 6.06], "O24": [4.98, 9.71, 2.99], "O25": [5.3, 5.87, 6.39], "O26": [0.77, 3.65, 4.89], "O27": [2.94, 5.72, 8.33], "O30": [7.29, 1.31, 10.77], "O31": [10.01, 0.66, 11.33], "O32": [2.41, 5.65, 3.15], "O33": [3.19, 7.87, 2.05], "O34": [3.44, 2.22, 4.9], "O35": [11.98, 10.82, 8.28], "O37": [5.63, 6.16, 1.47], "O38": [9.76, 4.69, 5.43], "O39": [9.73, 11.36, 9.08], "O41": [4.86, -0.05, -0.71], "O42": [8.54, 2.55, 4.25], "O43": [1.47, 4.55, 10.04], "O46": [6.97, 7.95, 7.38], "O47": [10.57, 7.23, 5.08], "O48": [8.9, 5.57, 2.68], "O49": [8.33, 1.86, 1.66], "O52": [0.92, 4.35, 1.13], "O54": [5.0, 2.86, 6.91], "O57": [2.06, 7.52, 4.68], "O58": [6.43, 11.67, 8.55], "O59": [1.97, 9.38, 6.79], "O60": [2.28, 11.61, 9.79], "O61": [3.05, 2.53, 11.17], "O65": [7.32, 6.4, 10.93], "O66": [0.62, 9.06, 3.52], "O67": [3.93, 0.92, 1.73], "O68": [6.04, 3.53, 4.35], "O69": [1.58, 0.03, 3.36], "O70": [10.82, 0.93, 4.63], "O71": [8.26, 10.36, 6.92], "O72": [11.41, 5.97, 2.73], "O73": [11.34, 9.8, 10.84], "O74": [8.03, 7.77, 4.63], "O75": [9.9, 10.63, 2.63], "Ta77": [9.21, 3.93, 8.02], "Ta78": [5.85, 10.75, 4.24], "Ta80": [1.21, 4.23, 3.11], "Ta81": [7.11, 2.46, 3.02], "Ta82": [11.15, 10.79, 3.94], "Ta84": [6.1, 4.2, 6.06], "Ta86": [8.92, 2.08, 11.44], "Ta87": [6.56, 4.97, 0.42], "Ta88": [10.21, 4.78, 1.33], "Ta89": [3.07, 1.13, 3.34], "Ta93": [10.34, 2.81, 4.97], "Ta95": [1.47, 7.41, 2.8], "Ta96": [0.76, 8.32, 5.72], "Ta98": [2.7, 10.31, 8.27], "Ta102": [0.13, 0.15, 9.98], "Ta103": [6.41, 7.31, 5.52], "Ta104": [9.15, 6.17, 4.44], "Pd105": [10.22, 10.58, 7.39]}}, {"charge": "−4", "unpaired_electrons": 1, "carriers": "on or beside the defect", "lowest_of_the_charges_tried_at_fermi_levels": "above 4.13 eV", "formation_energy_in_r2scan_ev": 18.82, "correction_included_in_hse06_ev": 1.08, "bonds_of_the_added_Pd": "O at 1.97, O at 2.04, O at 2.33 Å", "atoms_with_most_spin": [{"atom": "Pd105", "spin": 0.76}], "other_minima": [{"uncorrected_energy_over_this_in_hse06_ev": 0.88, "unpaired_electrons": 1, "carriers": "some trapped elsewhere in the film"}], "unpaired_electrons_tried_in_either_method": [1, 3], "starts": {"HSE06": 2, "r²SCAN": 18}, "largest_force_ev_per_angstrom": 0.026, "relaxed_positions_of_atoms_that_moved_over_0.15_angstrom": {"O1": [10.02, 2.79, 6.75], "O2": [6.39, 0.86, 3.26], "O3": [1.14, 6.76, 6.96], "O4": [3.4, 0.46, 7.57], "O6": [8.42, 4.17, 11.87], "O10": [2.51, 10.42, 0.68], "O11": [4.54, 9.73, 7.87], "O13": [11.74, 10.15, 5.29], "O14": [7.66, -1.28, 3.54], "O17": [4.09, 11.85, 4.41], "O19": [7.52, 5.52, 4.96], "O20": [2.85, 9.03, 9.94], "O21": [2.61, 3.21, 2.8], "O22": [10.64, 3.53, 2.92], "O26": [0.79, 3.58, 4.83], "O27": [3.05, 5.65, 8.42], "O28": [10.4, 6.13, 0.08], "O32": [2.07, 5.91, 3.6], "O34": [3.05, 2.16, 5.23], "O35": [10.94, 11.29, 8.36], "O38": [9.98, 4.94, 5.24], "O39": [10.34, 8.4, 7.01], "O42": [8.46, 2.78, 4.27], "O43": [1.47, 4.62, 10.09], "O44": [5.38, 4.53, 10.68], "O47": [11.03, 7.45, 4.54], "O48": [8.74, 5.48, 2.46], "O49": [8.44, 1.92, 1.61], "O51": [10.55, 3.11, 0.12], "O52": [0.93, 4.4, 1.15], "O53": [5.56, 6.96, 9.21], "O54": [5.15, 2.88, 6.8], "O57": [2.03, 8.31, 4.67], "O58": [6.31, 11.66, 8.61], "O59": [1.73, 9.46, 7.38], "O60": [2.04, 11.53, 9.83], "O61": [3.06, 2.49, 11.08], "O63": [1.18, 1.15, 0.39], "O64": [9.58, 8.54, 1.07], "O65": [7.31, 6.48, 10.99], "O66": [0.56, 9.49, 2.8], "O67": [3.87, 1.04, 1.75], "O68": [5.85, 3.38, 4.23], "O69": [1.48, 0.55, 3.21], "O70": [10.67, 1.03, 4.54], "O71": [8.14, 10.62, 6.95], "O72": [11.14, 5.98, 2.7], "O73": [11.23, 9.83, 10.78], "O74": [8.34, 7.72, 4.63], "O75": [9.74, 10.79, 2.5], "Ta78": [5.87, 10.75, 4.26], "Ta80": [1.16, 4.39, 3.14], "Ta81": [7.15, 2.47, 2.96], "Ta87": [6.59, 5.03, 0.45], "Ta88": [10.17, 4.76, 1.24], "Ta89": [3.04, 1.47, 3.42], "Ta93": [10.33, 2.83, 4.88], "Ta95": [1.3, 7.71, 3.14], "Ta100": [7.63, 7.32, 9.29], "Ta104": [9.47, 6.23, 4.09], "Pd105": [9.93, 10.53, 6.14]}}]}